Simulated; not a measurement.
{"formula": "Au8Sn3Bi3", "space_group": "C2/m", "property": "Mössbauer parameters", "of": {"nucleus": "197Au"}, "method": {"name": "r²SCAN", "program": "dft", "known_error": "Those of linear gold(I) were 11 to 38% too small, and those of square-planar gold(III) up to 1.9 mm/s off, most of all where the measured one is near zero."}, "notes": ["Spin–orbit coupling is left out, which can move the gradients at and beside Au, Sn and Bi. In our tests it moved some heavy elements' by next to nothing, and Bi's in Bi₂Se₃ by over half.", "Where the asymmetry is near 1, the signs and Vzz's axis say little.", "The line was fitted to shifts from −1.47 to +2.45 mm/s, so one outside that range may be further off."], "values": {"sites": {"Au1": {"isomer_shift_mm_per_s": null, "quadrupole_splitting_mm_per_s": -1.73, "Vzz_1e21_V_per_m2": -15.4, "asymmetry": 0.6, "Vzz_axis": "along b"}, "Au2": {"isomer_shift_mm_per_s": null, "quadrupole_splitting_mm_per_s": 1.41, "Vzz_1e21_V_per_m2": 11.5, "asymmetry": 0.99}, "Au3": {"isomer_shift_mm_per_s": null, "quadrupole_splitting_mm_per_s": 1.39, "Vzz_1e21_V_per_m2": 12.8, "asymmetry": 0.33, "Vzz_axis": "at 63° to its shortest bond (to Sn)"}, "Au4": {"isomer_shift_mm_per_s": null, "quadrupole_splitting_mm_per_s": 0.97, "Vzz_1e21_V_per_m2": 9.11, "asymmetry": 0.19, "Vzz_axis": "at 77° to its shortest bond (to Au)"}}}, "structure": {"cell": {"a": 16.588, "b": 4.853, "c": 9.471, "beta": 118.89}, "sites": [["Au", "4i", 0.1261, 0, 0.8805], ["Au", "4i", 0.1313, 0, 0.3621], ["Au", "4i", 0.4138, 0, 0.2937], ["Au", "4i", 0.4462, 0, 0.8108], ["Sn", "2a", 0, 0, 0], ["Sn", "4i", 0.3214, 0, 0.4697], ["Bi", "2c", 0, 0, 0.5], ["Bi", "4i", 0.3145, 0, 0.9334]], "relaxed_in": "r²SCAN", "starting_structure": "a calculated one from the Alexandria database"}, "ground_state": {"method": "r²SCAN", "program": "dft", "energy_above_hull_meV_per_atom": 54, "magnetic_order": "none"}, "notes_on_the_results": {"notes": ["The parameters are for atoms at rest. Velocities are for the γ ray of 77.3 keV. The splitting has the sign of eQVzz, for the ground level's tabulated quadrupole moment Q of +547 mb (Stone, IAEA, INDC(NDS)-0833, 2021). A site's number counts its element's sites in the structure's order.", "At Au1 the isomer shift comes out as +2.71 mm/s.", "At Au2 the isomer shift comes out as +2.97 mm/s.", "At Au2 the asymmetry is so near 1 that the quadrupole splitting and Vzz have no sign.", "At Au3 the isomer shift comes out as +2.59 mm/s.", "At Au4 the isomer shift comes out as +2.17 mm/s.", "By Löwdin's projections in the DFT code, Au1's d orbitals hold 9.67 electrons, and dxy + dx²−y² − (dxz + dyz)/2 − dz² is +0.03, with z along the axis of Vzz; Au2's d orbitals hold 9.67 electrons, and dxy + dx²−y² − (dxz + dyz)/2 − dz² is +0.04, with z along the axis of Vzz; Au3's d orbitals hold 9.70 electrons, and dxy + dx²−y² − (dxz + dyz)/2 − dz² is −0.05, with z along the axis of Vzz. These counts move charge from anions to cations, so they compare only between sites with like neighbours, and to about 0.03 electron. A positive imbalance makes Vzz more positive, but uneven p orbitals, which aren't counted, often outweigh it.", "The isomer shift is against a source in Pt, from the density at the nucleus by a straight line that is fitted to the measured shifts of 12 sites. It misses those by nearly a fifth of their range, so the shift isn't given as a value."]}, "run_times": {"this_property": ["r²SCAN single point with electric field gradients (14 atoms, 675 k-points): 89 s on 16 vCPUs (Intel Xeon).", "r²SCAN single point with electric field gradients on a coarser k-mesh as a check (14 atoms, 288 k-points): 88 s on 4 vCPUs (Intel Xeon).", "r²SCAN single point (14 atoms, 288 k-points): 18 s on 16 vCPUs (AMD EPYC).", "Together these used 34 vCPU-minutes."]}}